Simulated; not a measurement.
{"material": "Mg(0001) on V-ended VB₂(0001) (aluminium diboride structure)", "family": "metal films on borides", "design": {"metal": "Mg(0001)", "substrate": "VB2(0001):V"}, "interface": "Mg(0001) on V-ended VB₂(0001) (aluminium diboride structure)", "metal_structure": "hcp", "model": "A clean film on a clean face, at 0 K. It is strained to a common cell with at least six of its atoms to a layer, and never to a smaller one or a multiple of that, even where the two lattices match, so it usually meets the face at many different sites. The work of adhesion is the work to part them, or twice the metal's surface energy if that is less. The contact angle follows from it by the Young–Dupré equation.", "method": "r²SCAN+rVV10 with PAW at 450 eV, in the DFT code. The learned potential PET-MAD searched for the face's reconstruction and the film's placing, and DFT relaxed the lowest that it found, with the ceramic's lower half held and the film's outer layers rigid. There is no dipole correction. Each material's crystal and surface energy, and an insulator's band edges, were calculated once beforehand, and aren't among this design's timed runs.", "check_against_measurements": {"summary": "The work of adhesion was compared with published wetting, mostly read at second hand (Samsonov 1973, Passerone 2006 and 2007, and others). Nearly all is of liquid drops, whose works were divided by 0.78, the median ratio of the liquids' measured tensions to the calculated surface energies. On 18 pairs, changes were 1.21 J/m² off, against 1.36 for predicting none. All 18 were calculated to wet fully, though 13 were measured at over 90°, perhaps on oxidised faces. Each value is then twice the metal's surface energy, whatever the substrate. With one disputed pair, Cu on TiB₂, the method is no better than predicting no change. The height is unchecked. Those pairs are all on TiB₂, ZrB₂ and HfB₂, so the other borides are unchecked, as are films of Sb, Bi and compounds.", "properties": {"work of adhesion": {"bar": "missed, with an error in a change of 1.21 J/m² where at most 0.45 was allowed, and 55% of signs right where 80% were needed", "least_change_taken_as_resolved": "1.3 J/m²"}}}, "work_of_adhesion_J_per_m2": 1.33, "work_to_part_J_per_m2": 2.76, "work_to_part_before_sides_relax_J_per_m2": 2.91, "work_to_part_by_PET_MAD_J_per_m2": 2.91, "given_back_as_sides_relax_J_per_m2": {"film": 0.11, "ceramic": 0.04}, "contact_angle_degrees": 0, "metal_surface_energy_J_per_m2": 0.66, "ceramic_surface_energy_mean_of_both_faces_J_per_m2": 3.79, "first_layer_above_highest_ceramic_atom_angstrom": 2.4, "first_layer_to_nearest_ceramic_atom": {"Mg–B": {"least_angstrom": 3.75, "mean_angstrom": 3.83, "film_atoms": 12, "film_atoms_near_the_least": 12, "near_means_within_angstrom": 0.35}, "Mg–V": {"least_angstrom": 2.67, "mean_angstrom": 2.75, "film_atoms": 12, "film_atoms_near_the_least": 12, "near_means_within_angstrom": 0.35}}, "in_the_top_angstrom_of_a_cell_of_the_bare_face": "1 V", "area_angstrom2": 100.2, "film_principal_strains": [-0.0247, -0.0247], "angle_as_laid_between_film_shortest_in_plane_bond_and_face_shortest_repeat_degrees": 16.1, "k_mesh": [3, 3, 1], "structure_relaxed_by_PET_MAD": {"cell_angstrom": [[-10.442, 2.584, 0.0], [2.983, -10.335, 0.0], [0.0, 0.0, 28.671]], "elements": ["B", "B", "B", "B", "B", "B", "B", "B", "B", "B", "B", "B", "B", "B", "B", "B", "B", "B", "B", "B", "B", "B", "B", "B", "B", "B", "V", "V", "V", "V", "V", "V", "V", "V", "V", "V", "V", "V", "V", "B", "B", "B", "B", "B", "B", "B", "B", "B", "B", "B", "B", "B", "B", "B", "B", "B", "B", "B", "B", "B", "B", "B", "B", "B", "B", "V", "V", "V", "V", "V", "V", "V", "V", "V", "V", "V", "V", "V", "B", "B", "B", "B", "B", "B", "B", "B", "B", "B", "B", "B", "B", "B", "B", "B", "B", "B", "B", "B", "B", "B", "B", "B", "B", "B", "V", "V", "V", "V", "V", "V", "V", "V", "V", "V", "V", "V", "V", "Mg", "Mg", "Mg", "Mg", "Mg", "Mg", "Mg", "Mg", "Mg", "Mg", "Mg", "Mg", "Mg", "Mg", "Mg", "Mg", "Mg", "Mg", "Mg", "Mg", "Mg", "Mg", "Mg", "Mg", "Mg", "Mg", "Mg", "Mg", "Mg", "Mg", "Mg", "Mg", "Mg", "Mg", "Mg", "Mg", "Mg", "Mg", "Mg", "Mg", "Mg", "Mg", "Mg", "Mg", "Mg", "Mg", "Mg", "Mg"], "positions_angstrom": [[-4.475, -6.028, 5.5], [-5.967, -3.444, 5.5], [-7.458, -0.861, 5.5], [-8.95, 1.723, 5.5], [-1.492, -6.028, 5.5], [-2.983, -3.444, 5.5], [-4.475, -0.861, 5.5], [-2.983, -8.612, 5.5], [1.492, -6.028, 5.5], [0.0, -3.444, 5.5], [-1.492, -0.861, 5.5], [0.0, -8.612, 5.5], [-7.458, -6.028, 5.5], [-2.983, -6.889, 5.5], [-4.475, -4.306, 5.5], [-5.967, -1.722, 5.5], [-7.458, 0.862, 5.5], [0.0, -6.889, 5.5], [-1.492, -4.306, 5.5], [-2.983, -1.722, 5.5], [-4.475, 0.862, 5.5], [-7.458, -4.306, 5.5], [-8.95, -1.722, 5.5], [0.0, -1.722, 5.5], [1.492, -9.473, 5.5], [-5.967, -6.889, 5.5], [-4.475, -7.751, 7.028], [-5.967, -5.167, 7.028], [-7.459, -2.584, 7.028], [-8.95, 0.0, 7.028], [-1.492, -7.751, 7.028], [-2.984, -5.167, 7.028], [-4.475, -2.584, 7.028], [-5.967, 0.0, 7.028], [1.492, -7.751, 7.028], [-0.0, -5.167, 7.028], [-1.492, -2.584, 7.028], [-2.984, 0.0, 7.028], [2.983, -10.335, 7.028], [-4.475, -6.029, 8.507], [-5.967, -3.445, 8.507], [-7.459, -0.861, 8.507], [-8.95, 1.722, 8.507], [-1.492, -6.029, 8.507], [-2.983, -3.445, 8.507], [-4.475, -0.861, 8.507], [-2.983, -8.612, 8.507], [1.492, -6.029, 8.507], [0.0, -3.445, 8.507], [-1.492, -0.861, 8.507], [0.0, -8.612, 8.507], [-7.459, -6.029, 8.507], [-2.983, -6.89, 8.507], [-4.475, -4.306, 8.507], [-5.967, -1.722, 8.507], [-7.459, 0.861, 8.507], [-0.0, -6.89, 8.507], [-1.492, -4.306, 8.507], [-2.983, -1.722, 8.507], [-4.475, 0.861, 8.507], [-7.459, -4.306, 8.507], [-8.95, -1.722, 8.507], [-0.0, -1.722, 8.507], [1.492, -9.474, 8.507], [-5.967, -6.89, 8.507], [-4.482, -7.752, 10.006], [-5.963, -5.16, 10.006], [-7.454, -2.579, 10.0], [-8.954, 0.0, 10.001], [-1.494, -7.759, 10.003], [-2.979, -5.174, 10.006], [-4.466, -2.583, 10.004], [-5.967, -0.001, 10.004], [1.492, -7.749, 10.003], [0.003, -5.172, 10.0], [-1.488, -2.585, 10.004], [-2.982, 0.0, 10.004], [-0.004, 0.006, 10.004], [-4.477, -6.029, 11.563], [-5.945, -3.427, 11.538], [-7.46, -0.856, 11.536], [-8.973, 1.731, 11.539], [-1.487, -6.055, 11.535], [-2.96, -3.458, 11.554], [-4.465, -0.864, 11.557], [-3.003, -8.625, 11.553], [1.5, -6.027, 11.534], [0.0, -3.453, 11.536], [-1.49, -0.855, 11.558], [-0.005, -8.617, 11.556], [-7.459, -6.004, 11.554], [-2.996, -6.911, 11.546], [-4.451, -4.305, 11.552], [-5.953, -1.716, 11.548], [-7.479, 0.859, 11.549], [-0.001, -6.902, 11.543], [-1.477, -4.324, 11.547], [-2.967, -1.726, 11.543], [-4.483, 0.852, 11.543], [-7.45, -4.285, 11.546], [-8.948, -1.722, 11.547], [-0.008, -1.716, 11.548], [1.49, -9.46, 11.542], [-5.979, -6.868, 11.55], [-4.554, -7.767, 12.917], [-5.947, -5.085, 12.917], [-7.434, -2.545, 12.922], [-8.988, -0.005, 12.923], [-1.524, -7.799, 12.93], [-2.927, -5.234, 12.912], [-4.407, -2.586, 12.932], [-5.981, -0.01, 12.937], [1.488, -7.725, 12.934], [0.027, -5.208, 12.92], [-1.464, -2.602, 12.937], [-2.976, 0.0, 12.939], [-0.022, 0.053, 12.935], [-1.589, -9.829, 15.31], [-5.674, -2.586, 15.325], [-3.458, -4.481, 15.401], [-3.553, -7.633, 15.382], [-4.591, -10.756, 15.283], [-6.201, -6.002, 15.404], [-6.808, -8.833, 15.317], [-10.714, -1.225, 15.283], [-8.421, -3.587, 15.285], [-9.118, -6.615, 15.31], [0.404, -12.004, 15.314], [-0.801, -6.713, 15.314], [-2.136, -8.19, 18.003], [-2.93, -11.196, 17.959], [-3.708, -3.003, 18.011], [-4.412, -6.052, 18.001], [-5.141, -9.054, 17.946], [-6.654, -3.931, 17.953], [-7.41, -6.962, 18.006], [-8.168, -9.941, 17.958], [-8.892, -1.752, 17.894], [-9.618, -4.775, 17.962], [0.056, -10.357, 17.986], [-1.454, -5.178, 17.949], [-1.679, -9.937, 20.608], [-5.409, -2.616, 20.608], [-3.171, -4.769, 20.608], [-3.917, -7.784, 20.608], [-4.663, -10.798, 20.608], [-6.154, -5.631, 20.608], [-6.9, -8.645, 20.608], [-10.63, -1.324, 20.608], [-8.392, -3.478, 20.608], [-9.138, -6.492, 20.608], [0.558, -12.09, 20.608], [-0.933, -6.922, 20.608], [-2.176, -8.214, 23.171], [-2.922, -11.229, 23.171], [-3.668, -3.047, 23.171], [-4.414, -6.061, 23.171], [-5.16, -9.076, 23.171], [-6.652, -3.908, 23.171], [-7.398, -6.922, 23.171], [-8.143, -9.937, 23.171], [-8.889, -1.755, 23.171], [-9.635, -4.769, 23.171], [0.061, -10.368, 23.171], [-1.431, -5.2, 23.171]]}, "structure_relaxed_by_DFT": {"cell_angstrom": [[-10.442, 2.584, 0.0], [2.983, -10.335, 0.0], [0.0, 0.0, 28.671]], "elements": ["B", "B", "B", "B", "B", "B", "B", "B", "B", "B", "B", "B", "B", "B", "B", "B", "B", "B", "B", "B", "B", "B", "B", "B", "B", "B", "V", "V", "V", "V", "V", "V", "V", "V", "V", "V", "V", "V", "V", "B", "B", "B", "B", "B", "B", "B", "B", "B", "B", "B", "B", "B", "B", "B", "B", "B", "B", "B", "B", "B", "B", "B", "B", "B", "B", "V", "V", "V", "V", "V", "V", "V", "V", "V", "V", "V", "V", "V", "B", "B", "B", "B", "B", "B", "B", "B", "B", "B", "B", "B", "B", "B", "B", "B", "B", "B", "B", "B", "B", "B", "B", "B", "B", "B", "V", "V", "V", "V", "V", "V", "V", "V", "V", "V", "V", "V", "V", "Mg", "Mg", "Mg", "Mg", "Mg", "Mg", "Mg", "Mg", "Mg", "Mg", "Mg", "Mg", "Mg", "Mg", "Mg", "Mg", "Mg", "Mg", "Mg", "Mg", "Mg", "Mg", "Mg", "Mg", "Mg", "Mg", "Mg", "Mg", "Mg", "Mg", "Mg", "Mg", "Mg", "Mg", "Mg", "Mg", "Mg", "Mg", "Mg", "Mg", "Mg", "Mg", "Mg", "Mg", "Mg", "Mg", "Mg", "Mg"], "positions_angstrom": [[-4.475, -6.028, 5.5], [-5.967, -3.444, 5.5], [-7.458, -0.861, 5.5], [-8.95, 1.723, 5.5], [-1.492, -6.028, 5.5], [-2.983, -3.444, 5.5], [-4.475, -0.861, 5.5], [-2.983, -8.612, 5.5], [1.492, -6.028, 5.5], [0.0, -3.444, 5.5], [-1.492, -0.861, 5.5], [0.0, -8.612, 5.5], [-7.458, -6.028, 5.5], [-2.983, -6.889, 5.5], [-4.475, -4.306, 5.5], [-5.967, -1.722, 5.5], [-7.458, 0.862, 5.5], [0.0, -6.889, 5.5], [-1.492, -4.306, 5.5], [-2.983, -1.722, 5.5], [-4.475, 0.862, 5.5], [-7.458, -4.306, 5.5], [-8.95, -1.722, 5.5], [0.0, -1.722, 5.5], [1.492, -9.473, 5.5], [-5.967, -6.889, 5.5], [-4.475, -7.751, 7.028], [-5.967, -5.167, 7.028], [-7.459, -2.584, 7.028], [-8.95, 0.0, 7.028], [-1.492, -7.751, 7.028], [-2.984, -5.167, 7.028], [-4.475, -2.584, 7.028], [-5.967, 0.0, 7.028], [1.492, -7.751, 7.028], [-0.0, -5.167, 7.028], [-1.492, -2.584, 7.028], [-2.984, 0.0, 7.028], [2.983, -10.335, 7.028], [-4.475, -6.029, 8.507], [-5.967, -3.445, 8.507], [-7.459, -0.861, 8.507], [-8.95, 1.722, 8.507], [-1.492, -6.029, 8.507], [-2.983, -3.445, 8.507], [-4.475, -0.861, 8.507], [-2.983, -8.612, 8.507], [1.492, -6.029, 8.507], [0.0, -3.445, 8.507], [-1.492, -0.861, 8.507], [0.0, -8.612, 8.507], [-7.459, -6.029, 8.507], [-2.983, -6.89, 8.507], [-4.475, -4.306, 8.507], [-5.967, -1.722, 8.507], [-7.459, 0.861, 8.507], [0.0, -6.89, 8.507], [-1.492, -4.306, 8.507], [-2.983, -1.722, 8.507], [-4.475, 0.861, 8.507], [-7.459, -4.306, 8.507], [-8.95, -1.722, 8.507], [0.0, -1.722, 8.507], [1.492, -9.474, 8.507], [-5.967, -6.89, 8.507], [-4.483, -7.752, 10.011], [-5.965, -5.161, 10.011], [-7.455, -2.581, 10.007], [-8.955, 0.001, 10.008], [-1.497, -7.76, 10.01], [-2.981, -5.174, 10.011], [-4.466, -2.584, 10.011], [-5.968, -0.002, 10.011], [1.491, -7.75, 10.01], [0.001, -5.173, 10.007], [-1.49, -2.586, 10.011], [-2.983, -0.001, 10.011], [-0.004, 0.007, 10.011], [-4.479, -6.03, 11.564], [-5.949, -3.429, 11.54], [-7.462, -0.857, 11.537], [-8.974, 1.729, 11.54], [-1.489, -6.055, 11.538], [-2.963, -3.459, 11.553], [-4.466, -0.866, 11.554], [-3.005, -8.626, 11.553], [1.497, -6.029, 11.536], [-0.002, -3.454, 11.537], [-1.492, -0.856, 11.554], [-0.008, -8.62, 11.552], [-7.462, -6.006, 11.555], [-2.999, -6.913, 11.548], [-4.453, -4.308, 11.552], [-5.954, -1.721, 11.547], [-7.478, 0.855, 11.549], [-0.006, -6.903, 11.542], [-1.479, -4.323, 11.548], [-2.967, -1.727, 11.545], [-4.484, 0.848, 11.545], [-7.456, -4.288, 11.547], [-8.95, -1.724, 11.54], [-0.007, -1.716, 11.546], [1.486, -9.462, 11.545], [-5.98, -6.87, 11.551], [-4.55, -7.771, 12.89], [-5.958, -5.093, 12.889], [-7.441, -2.549, 12.895], [-8.987, -0.007, 12.894], [-1.528, -7.797, 12.904], [-2.935, -5.225, 12.884], [-4.416, -2.591, 12.904], [-5.981, -0.019, 12.91], [1.475, -7.728, 12.907], [0.022, -5.204, 12.892], [-1.465, -2.595, 12.91], [-2.979, -0.002, 12.913], [-0.02, 0.048, 12.906], [-1.588, -9.815, 15.289], [-5.67, -2.594, 15.309], [-3.443, -4.495, 15.401], [-3.56, -7.65, 15.375], [-4.599, -10.782, 15.266], [-6.194, -6.002, 15.394], [-6.817, -8.834, 15.298], [-10.702, -1.223, 15.27], [-8.434, -3.577, 15.272], [-9.102, -6.631, 15.288], [0.38, -12.014, 15.294], [-0.797, -6.728, 15.302], [-2.115, -8.184, 17.983], [-2.93, -11.181, 17.933], [-3.726, -2.986, 17.99], [-4.411, -6.054, 17.976], [-5.137, -9.056, 17.919], [-6.662, -3.937, 17.928], [-7.418, -6.983, 17.984], [-8.184, -9.943, 17.934], [-8.893, -1.75, 17.891], [-9.608, -4.784, 17.938], [0.052, -10.355, 17.965], [-1.453, -5.17, 17.925], [-1.682, -9.93, 20.572], [-5.412, -2.609, 20.572], [-3.174, -4.762, 20.572], [-3.92, -7.777, 20.572], [-4.666, -10.791, 20.572], [-6.158, -5.624, 20.572], [-6.904, -8.638, 20.572], [-10.633, -1.317, 20.572], [-8.395, -3.47, 20.572], [-9.141, -6.485, 20.572], [0.555, -12.083, 20.572], [-0.937, -6.915, 20.572], [-2.18, -8.207, 23.135], [-2.926, -11.222, 23.135], [-3.671, -3.04, 23.135], [-4.417, -6.054, 23.135], [-5.163, -9.068, 23.135], [-6.655, -3.901, 23.135], [-7.401, -6.915, 23.135], [-8.147, -9.93, 23.135], [-8.892, -1.748, 23.135], [-9.638, -4.762, 23.135], [0.058, -10.36, 23.135], [-1.434, -5.193, 23.135]]}, "work_of_adhesion_is_capped": "The calculated work to part is larger than the metal's own work of cohesion, so the work of adhesion is the latter. The work to part is the interface's, and a margin of under about 0.1 J/m² doesn't settle which would break first.", "run_times": ["search of a film's placings with PET-MAD (165 atoms): 145 s on 16 vCPUs (AMD EPYC).", "r²SCAN+rVV10 relaxation of a slab, 5 runs (48 to 165 atoms): 22 to 304 s each on 16 vCPUs (AMD EPYC, Intel Xeon)."]}